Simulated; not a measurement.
{"formula": "TaV2O6", "space_group": "P1", "property": "infrared spectrum", "method": {"name": "r²SCAN+U (U = 1 eV on V), from the harmonic vibrations at Γ and the Born charges, with those charges from Berry phases, and with the electronic permittivity in HSE06", "program": "dft", "known_error": "In our tests of r²SCAN on 200 measured infrared and Raman lines of 41 crystals, half of the frequencies were within 1.6% and nine in ten within 7%, soft ones worst, but no intensity was compared with a measurement; none of those tests was on a magnet."}, "notes": ["In our tests HSE06's electronic permittivity was 5% below the measured one in MnO, and 7 to 25% below PBEsol+U's in four oxides.", "By symmetry, the optical modes are 24A, seen in both Raman and infrared spectra.", "Only a few kinds of bond are examined in naming a mode's motion, so it may also stretch others.", "The lines are at their harmonic, transverse frequencies. Stability away from Γ wasn't calculated. Intensities are areas, averaged over directions and for a mole of the formula as it's written. A relative one has the largest as 100. Only the main shares of the kinetic energy are given.", "The values leave out spin–orbit coupling.", "The remaining notes are on the crystal's structure and ground state.", "In our tests on oxides, the gap in r²SCAN with a U missed measured ones by 0.5 eV on average, and was about as often too wide as too narrow.", "r²SCAN+U can choose the wrong magnetic order, or give one to a crystal that really has none."], "caution": "The crystal's structure or ground state is in some doubt; see the notes after the results.", "values": {"infrared_active_lines": 24, "strongest_line_cm-1": 586, "its_intensity_km_per_mol": 2234, "total_intensity_km_per_mol": 12454, "highest_polar_longitudinal_frequency_cm-1": 918, "lines": [{"frequency_cm-1": 161, "symmetry": "A", "relative_intensity": 1, "raman_active": true, "kinetic_energy": "V 45%, Ta 42%"}, {"frequency_cm-1": 177, "symmetry": "A", "relative_intensity": 1, "raman_active": true, "kinetic_energy": "O 62%, V 33%"}, {"frequency_cm-1": 188, "symmetry": "A", "relative_intensity": 5, "raman_active": true, "kinetic_energy": "V 48%, Ta 28%, O 24%"}, {"frequency_cm-1": 212, "symmetry": "A", "relative_intensity": 5, "raman_active": true, "kinetic_energy": "O 48%, V 45%"}, {"frequency_cm-1": 242, "symmetry": "A", "relative_intensity": 22, "raman_active": true, "kinetic_energy": "O 43%, Ta 34%, V 24%"}, {"frequency_cm-1": 260, "symmetry": "A", "relative_intensity": 4, "raman_active": true, "kinetic_energy": "O 61%, V 34%"}, {"frequency_cm-1": 291, "symmetry": "A", "relative_intensity": 1, "raman_active": true, "kinetic_energy": "O 66%, V 33%"}, {"frequency_cm-1": 312, "symmetry": "A", "relative_intensity": 15, "raman_active": true, "kinetic_energy": "O 83%, V 16%"}, {"frequency_cm-1": 327, "symmetry": "A", "relative_intensity": 18, "raman_active": true, "kinetic_energy": "O 78%, V 16%"}, {"frequency_cm-1": 334, "symmetry": "A", "relative_intensity": 28, "raman_active": true, "kinetic_energy": "O 83%"}, {"frequency_cm-1": 364, "symmetry": "A", "relative_intensity": 13, "raman_active": true, "kinetic_energy": "O 80%, V 18%"}, {"frequency_cm-1": 382, "symmetry": "A", "relative_intensity": 14, "raman_active": true, "kinetic_energy": "O 78%, V 18%"}, {"frequency_cm-1": 399, "symmetry": "A", "relative_intensity": 23, "raman_active": true, "kinetic_energy": "V 53%, O 45%"}, {"frequency_cm-1": 413, "symmetry": "A", "relative_intensity": 49, "raman_active": true, "kinetic_energy": "O 48%, V 48%", "motion": "stretches V–O"}, {"frequency_cm-1": 420, "symmetry": "A", "relative_intensity": 27, "raman_active": true, "kinetic_energy": "O 65%, V 34%"}, {"frequency_cm-1": 453, "symmetry": "A", "relative_intensity": 26, "raman_active": true, "kinetic_energy": "O 94%", "motion": "stretches V–O"}, {"frequency_cm-1": 509, "symmetry": "A", "relative_intensity": 26, "raman_active": true, "kinetic_energy": "O 95%", "motion": "stretches V–O"}, {"frequency_cm-1": 521, "symmetry": "A", "relative_intensity": 19, "raman_active": true, "kinetic_energy": "O 95%"}, {"frequency_cm-1": 580, "symmetry": "A", "relative_intensity": 72, "raman_active": true, "kinetic_energy": "O 94%", "motion": "stretches V–O"}, {"frequency_cm-1": 586, "symmetry": "A", "relative_intensity": 100, "raman_active": true, "kinetic_energy": "O 88%", "motion": "stretches V–O"}, {"frequency_cm-1": 656, "symmetry": "A", "relative_intensity": 10, "raman_active": true, "kinetic_energy": "O 92%", "motion": "stretches V–O"}, {"frequency_cm-1": 676, "symmetry": "A", "relative_intensity": 27, "raman_active": true, "kinetic_energy": "O 97%", "motion": "stretches V–O"}, {"frequency_cm-1": 711, "symmetry": "A", "relative_intensity": 22, "raman_active": true, "kinetic_energy": "O 94%", "motion": "stretches V–O"}, {"frequency_cm-1": 828, "symmetry": "A", "relative_intensity": 30, "raman_active": true, "kinetic_energy": "O 98%", "motion": "stretches V–O"}]}, "structure": {"cell": {"a": 3.708, "b": 5.089, "c": 6.14, "alpha": 68.16, "beta": 79.1, "gamma": 73.69}, "sites": [["Ta", "1a", 0, 0, 0], ["V", "1a", 0.3345, 0.2139, 0.3706], ["V", "1a", 0.9623, 0.6925, 0.5636], ["O", "1a", 0.1171, 0.277, 0.6828], ["O", "1a", 0.1724, 0.6302, 0.2612], ["O", "1a", 0.4692, 0.1346, 0.052], ["O", "1a", 0.4871, 0.7583, 0.5433], ["O", "1a", 0.8872, 0.1132, 0.3366], ["O", "1a", 0.9274, 0.7621, 0.8555]], "relaxed_in": "r²SCAN+U (U = 1 eV on V)", "starting_structure": "a calculated one from the Alexandria database"}, "ground_state": {"method": "r²SCAN+U", "program": "dft", "energy_above_hull_meV_per_atom": 87, "magnetic_order": "antiferromagnetic"}, "notes_on_the_results": {"notes": ["The Born charges, as means over directions and each element's atoms, are 6.31 for Ta, 4.41 for V and −2.52 for O. A line's dipole needn't follow from the mean Born charges, since their principal values run from 4.74 to 7.90 for Ta, from 2.93 to 6.43 for V and from −5.20 to −1.00 for O.", "The remaining notes are on the crystal's structure and ground state.", "Another structure of this formula, one from Alexandria in space group Pmn2_1, lies 75 meV per atom below the crystal."]}, "run_times": {"this_property": ["r²SCAN+U finite-difference Γ-point phonons with their ground state (18 atoms, 120 k-points, spin-polarised): 25 min on 16 vCPUs (Intel Xeon).", "r²SCAN+U single point with Berry-phase polarisation, 55 runs (18 atoms, 252 k-points, spin-polarised): 46 s to 2.5 min each on 16 vCPUs (Intel Xeon), summing to 77 min.", "HSE06 single point (18 atoms, 45 k-points, spin-polarised): 7.0 min on 16 vCPUs (Intel Xeon).", "HSE06 DFPT permittivity and Born charges with their ground state (18 atoms, 45 k-points, further k-points of its own for the field's response, spin-polarised): 6.5 min on 32 vCPUs (Intel Xeon).", "Together these used 33 vCPU-hours."]}}